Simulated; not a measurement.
{"film": "amorphous In–Ga–Zn oxide (In:Ga:Zn = 1:3:6)", "defect": "an oxygen vacancy", "method": "Plane-wave PAW DFT in VASP 6.6.1, with the potentials In_d, Ga_d_GW, Zn, O and H, at 450 eV, in a periodic amorphous cell of about 72 metal atoms, made self-consistent at the one k-point (¼, ¼, ¼). Each run begins with a rough one in PBEsol, which in a charged cell gives a BRMIX warning, as it starts from neutral atoms. Every run is a single point at a structure that r²SCAN relaxed in our DFT code, in a cell that a learned potential had quenched. A defect's structure is a minimum from a search about one site. It needn't be the lowest there, nor its charge the stable one. The cell has one defect for about 100 O, and a uniform background cancels any charge. Its O are matched to the perfect film's by the least movement, which also names any vacant site, and a distance from the defect is from the nearest of that site and its H. r²SCAN and LAK are meta-GGAs, and HSE06 is a screened hybrid. A hyperfine coupling, as ESR or ENDOR sees it, is between the cell's one unpaired electron and a nucleus, with the atoms at rest, scalar relativity and no spin–orbit coupling. It has an isotropic (Fermi contact) part and a dipolar one, and its principal values include both. The core's polarisation is included for O, and left out for the metals. The nuclear g-factors are 5.586 for ¹H, −0.758 for ¹⁷O, 1.231 for ¹¹⁵In, 1.344 for ⁶⁹Ga and 0.350 for ⁶⁷Zn, from PySCF's table. An atom's spin is that within its own sphere, so the atoms' spins add up to less than one, and H's small sphere holds only about 37% of a neutral H atom's. The spread is the share of the atoms over which the spin lies, by the participation ratio of their spins' sizes. The pattern's standard deviation is that in field of all the ESR lines together, resolved splittings included, from the couplings of all the cell's In, Ga and H, taken as those isotopes, over all directions, at a g of 2 and in a much greater field. It isn't one line's width, and where one nucleus gives most of it, ESR may see separate lines. In, Ga and Zn count as bonded to O within 2.65, 2.35 and 2.5 Å, and to H within 2.45, 2.2 and 2.25, and H to O within 1.3.", "film's_making": "The film is modelled by 8 cubic, periodic and stoichiometric cells of 154 atoms, with no surface and no hydrogen of their own. A learned potential cooled each from a melt, at 10 K/ps from 1,900 to 700 K, at no pressure. r²SCAN relaxed the cells to zero pressure, though a cube keeps a shear stress of about 1 GPa, and aged them: it put a vacancy (neutral, and +2) or a proton at each O, or a hydride beside each metal atom, relaxed, undid that and relaxed again, and kept any form that was over 0.04 eV lower with no O–O or metal–metal bond. A wider search can still find lower ones. A sputtered or ALD film isn't made so, and its structure may differ.", "known_errors": "Such a form is almost never the stable one, and many sites have none. Of about 2,100, 99% lay over the mean of the two neighbouring charges in HSE06, and a neutral H atom by 1.7 to 3.2 eV. In eight small radicals in r²SCAN, each element's largest principal values were on average within 3% of those of PySCF with all electrons. In another, whose spin lies in a p orbital of O, r²SCAN's isotropic part there was 50% too large, and HSE06's 4%. At a Zn with spin in its d shell, the core's term that is left out can exceed the isotropic coupling. In six defects' cells in r²SCAN, four k-points moved the largest isotropic coupling by at most 3%, though in three the gap closed, so a larger cell, which wasn't tried, might not hold the electron so. LAK's and HSE06's values are at r²SCAN's structure, and would differ at their own. No second code has repeated a film.", "lab_check": "Against the largest principal values at ten nuclei, of interstitial Zn in ZnSe, H in CaF₂, muonium in MgO and the radicals ZnH, GaO and InO, HSE06's median miss was 5%, with eight within 30%, which passes our bars of 15% and three quarters. r²SCAN's was 5%, and LAK's 6%. But the only Ga and In among them, in GaO and InO, were 46 and 68% too small in HSE06, 30 and 44% in r²SCAN, and 10 and 12% in LAK. We found no measured coupling of a vacancy, or in a film.", "series": "Hyperfine couplings: oxygen vacancies in amorphous In–Ga–Zn oxide (In:Ga:Zn = 1:3:6)", "cell": {"name": "cell 6, site 124", "atoms_with_no_defect": "In7 Ga21 Zn42 O84", "side_Å": 12.43, "film's_density_g/cm³": 5.44}, "charge": "+1", "metals_about_the_vacant_site_in_the_perfect_film": "GaZn2", "atoms_within_4_Å_of_the_defect_or_described_below,_by_their_numbers_in_this_cell,_xyz_in_Å": "the vacant site: 0.00 0.00 0.00; Zn 31: -1.50 0.42 0.81; Ga 7: 1.38 -1.11 0.52; O 114: 2.24 -0.33 -1.00; Ga 21: 1.97 1.44 -1.33; O 132: -2.56 1.08 -0.65; Zn 61: -1.39 1.15 -2.24; O 148: -0.03 -2.31 1.73; O 99: 2.30 -0.33 1.89; O 141: 0.58 1.54 -2.51; O 152: 1.75 2.48 0.19; O 74: -2.41 -1.10 1.64; O 77: -1.68 1.76 2.25; O 117: -1.03 -0.60 -3.13; O 116: 1.90 -2.78 -0.03; Zn 46: 2.35 1.56 1.85; Zn 49: -1.19 -1.47 3.10; Zn 51: -2.02 -2.87 0.95; O 147: -1.60 -3.21 -0.94; Zn 50: 0.78 -0.04 -3.67; Zn 40: 0.27 -3.81 -0.23; Ga 14: -0.41 1.49 3.54; Zn 59: -0.92 -2.58 -2.82; Zn 48: 0.31 3.93 0.35; O 110: -0.78 3.68 -1.28; In 0: -3.75 2.50 2.31; In 3: 5.46 0.29 1.53", "about_this_form": ["In r²SCAN this form's highest filled level lies over the conduction edge or within 0.6 eV of it, so in a larger cell the band may take its electrons."], "electrons": "one more than O²⁻, OH⁻, H⁻ and H₂ need", "spin's_spread": {"r²SCAN": 0.073, "LAK": 0.07, "HSE06": 0.057}, "atom_with_the_most_spin_in_its_sphere": {"r²SCAN": "Ga 7", "LAK": "Zn 31", "HSE06": "Ga 7"}, "nuclei,_which_are_any_H_and_the_atoms_with_the_most_spin_or_contact_density": [{"nucleus": "⁶⁷Zn of atom 31", "neighbours": "O at 1.92, 1.97 and 1.98 Å; nearest metal Zn at 2.99 Å", "from_the_defect_Å": 1.75, "in_the_perfect_film": "O at 1.91, 1.95, 1.95 and 2.00 Å; nearest metal Zn at 2.68 Å", "moved_from_there_Å": 0.17, "spin_in_s,_p_and_d": {"r²SCAN": "0.054 0.045 0.001", "LAK": "0.056 0.047 0.001", "HSE06": "0.057 0.046 0.002"}, "isotropic_coupling_MHz": {"r²SCAN": 249, "LAK": 248, "HSE06": 249}, "principal_values_MHz": {"r²SCAN": [240, 241, 265], "LAK": [238, 239, 266], "HSE06": [241, 241, 266]}}, {"nucleus": "⁶⁹Ga of atom 7", "neighbours": "O at 1.82, 1.83, 1.91 and 2.21 Å; nearest metal Zn at 3.02 Å", "from_the_defect_Å": 1.85, "in_the_perfect_film": "O at 1.82, 1.82, 1.85 and 1.91 Å; nearest metal Ga at 3.00 Å", "moved_from_there_Å": 0.25, "spin_in_s,_p_and_d": {"r²SCAN": "0.043 0.050 0.007", "LAK": "0.042 0.048 0.007", "HSE06": "0.046 0.054 0.009"}, "isotropic_coupling_MHz": {"r²SCAN": 819, "LAK": 827, "HSE06": 860}, "principal_values_MHz": {"r²SCAN": [783, 784, 889], "LAK": [787, 789, 903], "HSE06": [822, 823, 935]}}, {"nucleus": "¹⁷O of atom 99", "neighbours_(and_how_many_O_each_metal_has)": "Ga at 1.82 Å (4 O), Zn at 1.89 Å (4 O), Zn at 1.92 Å (4 O)", "from_the_defect_Å": 3.0, "in_the_perfect_film": "Ga at 1.85 Å (4 O), Zn at 1.90 Å (4 O), Zn at 1.91 Å (4 O)", "moved_from_there_Å": 0.11, "spin_in_s,_p_and_d": {"r²SCAN": "0.003 0.037 0.000", "LAK": "0.003 0.040 0.000", "HSE06": "0.003 0.036 0.000"}, "isotropic_coupling_MHz": {"r²SCAN": -26.0, "LAK": -27.1, "HSE06": -27.4}, "principal_values_MHz": {"r²SCAN": [-18.4, -18.5, -41.1], "LAK": [-19.5, -19.6, -42.2], "HSE06": [-19.8, -19.9, -42.4]}}, {"nucleus": "¹⁷O of atom 148", "neighbours_(and_how_many_O_each_metal_has)": "Ga at 1.87 Å (4 O), Zn at 1.98 Å (4 O), Ga at 2.21 Å (4 O), Zn at 2.21 Å (4 O), Zn at 2.49 Å (5 O)", "from_the_defect_Å": 2.88, "in_the_perfect_film": "Ga at 1.83 Å (4 O), Zn at 1.94 Å (4 O), Zn at 2.09 Å (4 O), Zn at 2.41 Å (5 O)", "moved_from_there_Å": 0.2, "spin_in_s,_p_and_d": {"r²SCAN": "0.007 0.032 0.000", "LAK": "0.007 0.036 0.000", "HSE06": "0.008 0.030 0.000"}, "isotropic_coupling_MHz": {"r²SCAN": -64.6, "LAK": -66.0, "HSE06": -70.1}, "principal_values_MHz": {"r²SCAN": [-58.1, -58.4, -77.4], "LAK": [-59.1, -59.5, -79.4], "HSE06": [-63.5, -63.8, -83.0]}}, {"nucleus": "¹¹⁵In of atom 0", "neighbours": "O at 2.10, 2.13, 2.17, 2.18 and 2.20 Å; nearest metal Ga at 3.06 Å", "from_the_defect_Å": 5.06, "in_the_perfect_film": "O at 2.10, 2.13, 2.17, 2.17 and 2.17 Å; nearest metal Ga at 3.03 Å", "moved_from_there_Å": 0.05, "spin_in_s,_p_and_d": {"r²SCAN": "0.004 0.001 0.000", "LAK": "0.003 0.001 0.000", "HSE06": "0.003 0.001 0.000"}, "isotropic_coupling_MHz": {"r²SCAN": 114, "LAK": 87, "HSE06": 95}, "principal_values_MHz": {"r²SCAN": [113, 113, 117], "LAK": [86, 86, 91], "HSE06": [93, 94, 98]}}, {"nucleus": "¹¹⁵In of atom 3", "neighbours": "O at 2.09, 2.09, 2.13, 2.23 and 2.40 Å; nearest metal Zn at 3.02 Å", "from_the_defect_Å": 5.68, "in_the_perfect_film": "O at 2.08, 2.10, 2.14, 2.27 and 2.36 Å; nearest metal Zn at 3.00 Å", "moved_from_there_Å": 0.1, "spin_in_s,_p_and_d": {"r²SCAN": "0.002 0.000 0.000", "LAK": "0.002 0.000 0.000", "HSE06": "0.002 0.000 0.000"}, "isotropic_coupling_MHz": {"r²SCAN": 69.0, "LAK": 48.6, "HSE06": 46.3}, "principal_values_MHz": {"r²SCAN": [68.4, 68.5, 70.0], "LAK": [48.0, 48.1, 49.6], "HSE06": [45.8, 45.9, 47.3]}}], "ESR_pattern's_standard_deviation_mT": {"whole": {"r²SCAN": 36.3, "LAK": 35.1, "HSE06": 36.6}, "without_the_nucleus_that_adds_most": {"r²SCAN": 15.5, "LAK": 11.7, "HSE06": 12.3}}, "run_times": ["r²SCAN single point with spin, and hyperfine couplings, in VASP (153 atoms): 1,344 s on 16 vCPUs (Intel Xeon).", "LAK single point with spin, and hyperfine couplings, in VASP (153 atoms): 1,149 s on 16 vCPUs (Intel Xeon).", "HSE06 single point with spin, and hyperfine couplings, in VASP (153 atoms): 3,478 s on 32 vCPUs (AMD EPYC)."]}